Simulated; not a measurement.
{"formula": "BaSr3Bi2O", "space_group": "I4mm", "property": "spin–orbit splittings at the band edges", "method": {"name": "r²SCAN with spin–orbit coupling", "program": "dft", "known_error": "In our tests on 11 semiconductors with no atom heavier than tellurium, r²SCAN's split-off energies were typically 5% under the measured ones (in Carrier and Wei, arXiv:cond-mat/0403409), while its gaps are usually too narrow, and its spin splittings have had only one test against measurement (Sakano et al., arXiv:1205.3005)."}, "notes": ["The bands, and so the gap, were made self-consistent with spin–orbit coupling, with no atom moved.", "Coordinates of k are in the reciprocal axes of the conventional cell.", "The remaining notes are on the crystal's structure and ground state.", "The ground state's two gaps alone don't show whether spin–orbit coupling has inverted the bands.", "Without spin–orbit coupling, the gap in r²SCAN+rVV10 of a compound of Pb, Bi or Po can be far wider than the real one, as it is in PbTe and Bi₂Te₃.", "With spin–orbit coupling a gap in r²SCAN+rVV10 is usually too narrow, unless the bands are inverted, so it needn't be nearer the real one than the gap without."], "caution": "Some of these results are doubtful; see the notes after them.", "structure": {"cell": {"a": 5.041, "c": 17.966}, "sites": [["Ba", "2a", 0, 0, 0], ["Sr", "2a", 0, 0, 0.3346], ["Sr", "4b", 0, 0.5, 0.1768], ["Bi", "2a", 0, 0, 0.5391], ["Bi", "2a", 0, 0, 0.8094], ["O", "2a", 0, 0, 0.1913]], "relaxed_in": "r²SCAN+rVV10", "starting_structure": "a calculated one, made by putting other elements into a structure from the Materials Project or the Crystallography Open Database and relaxing it with the learned potential PET-OMat"}, "values": {"r²SCAN_gap_without_the_coupling_eV": 1.07, "r²SCAN_gap_with_the_coupling_eV": 0.54, "valence_top_at": "zone-boundary point k = (0, 0, 1)", "conduction_bottom_at": "zone-boundary point k = (0, 0, 1)", "valence_spin_splitting_meV": 0, "valence_spin_splitting_coefficient_α_eV_Å": "under 0.05", "conduction_spin_splitting_meV": 0, "conduction_spin_splitting_coefficient_α_eV_Å": "under 0.05"}, "ground_state": {"method": "r²SCAN+rVV10", "program": "dft", "energy_above_hull_meV_per_atom": 0, "magnetic_order": "none"}, "notes_on_the_results": {"notes": ["In so narrow a gap the coupling may have inverted the bands, which this calculation doesn't check.", "Without the coupling, neither edge is a threefold level that lies clear of the other bands, so no split-off energy is given.", "Spins at the valence edge: the band's two branches lie within 1 meV of each other. Near the zone-boundary point k = (0, 0, 1) they have no splitting that is linear in k, or one with a coefficient under 0.05 eV Å. The fit gives about 0.007, which is too small to be resolved here.", "Spins at the conduction edge: the band's two branches lie within 1 meV of each other. Near the zone-boundary point k = (0, 0, 1) they have no splitting that is linear in k, or one with a coefficient under 0.05 eV Å. The fit gives about 0.008, which is too small to be resolved here."]}, "run_times": {"this_property": ["r²SCAN single point, 2 runs (7 atoms): 8 s (75 k-points) and 13 s (243 k-points) on 4 vCPUs (AMD EPYC).", "r²SCAN single point with band energies, 4 runs (7 atoms, 75 k-points): from 9 s (bands at 11 k-points) to 20 s (bands at 50 k-points) on 4 vCPUs (AMD EPYC), summing to 47 s.", "r²SCAN+SOC single point with band energies (7 atoms, 75 k-points, with a search for the band edges over many further k-points): 25 s on 16 vCPUs (AMD EPYC).", "Together these used 11 vCPU-minutes."]}}